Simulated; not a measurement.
{"formula": "CaZnGe2O6", "space_group": "C2/c", "property": "lattice thermal conductivity", "of": {"temperature_K": 600}, "method": {"name": "the phonons' Boltzmann equation with three-phonon, four-phonon and isotope scattering, and wave-like tunnelling between branches, on forces from r²SCAN", "program": "The DFT code, phono3py 4.13 and FourPhonon 1.3, with our own scripts for the force constants", "known_error": "In our test of r²SCAN near 300 K on 7 crystals with such strongly damped phonons, it was typically a factor of 1.4 from the measured value, and mostly too low."}, "notes": ["The conductivity is a mean over directions, for the perfect lattice as it is at 0 K, whether or not that survives to this temperature.", "The force constants were fitted to the forces in 70 randomly displaced supercells, with Born charges found by perturbation theory with r²SCAN.", "The strongest bonds set the cubic forces' share, which says little of a loosely held atom.", "The carriers' medians are weighted by the heat that each mode carries, and that of the free path needn't be the product of the other two. These medians follow whichever modes still carry the heat, so more scattering can raise them.", "Branches are counted from the lowest at each wavevector.", "The phonons' mesh has 350 wavevectors, and a listed mode's share of the heat is that of all its equivalent wavevectors together. The modes nearest Γ also stand for the longer waves that the mesh misses, so their shares, and those of the lowest frequencies, depend on the mesh.", "Tunnelling between branches is in the conductivity, and is left out of the shares of the heat and of the medians.", "The grains' walls are taken to scatter every phonon. The values by axis within one grain have the bulk crystal's tunnelling.", "An element's sites are numbered in the order in which the structure lists them.", "Wavevectors q are in the reciprocal axes of the conventional cell.", "The remaining notes are on the crystal's structure and ground state.", "The gap in r²SCAN is typically 20 to 30% too narrow, by our tests."], "caution": "Some of these results are doubtful; see the notes after them.", "values": {"conductivity_W_per_m_K": 2.4, "conductivity_by_axis_W_per_m_K": {"a": 2.2, "b": 1.9, "c": 2.9}, "principal_conductivities_W_per_m_K": [1.9, 2.1, 3.1], "isotopically_pure_conductivity_W_per_m_K": 2.4, "conductivity_in_100_nm_grains_W_per_m_K": 2.1, "conductivity_by_axis_within_one_100_nm_grain_W_per_m_K": {"a": 1.9, "b": 1.7, "c": 2.7}, "frequency_below_which_heat_is_carried_in_100_nm_grains_cm-1": {"50%": 73, "90%": 287}, "percent_of_heat_by_the_lowest_three_branches_in_100_nm_grains": 65, "lattice_thermal_diffusivity_mm2_per_s": 0.75, "isochoric_heat_capacity_MJ_per_m3_K": 3.18, "heat_carriers": {"median_free_path_nm": 9.1, "median_speed_km_per_s": 3.1, "median_lifetime_ps": 2.8, "percent_of_heat_capacity_that_carries_half_the_heat": 0.67}, "frequency_below_which_heat_is_carried_cm-1": {"50%": 66, "90%": 255}, "percent_of_heat_by_frequency_cm-1": {"0 to 50": 34, "50 to 100": 36, "100 to 150": 12, "150 to 200": 5, "200 to 250": 3, "250 to 300": 2, "300 to 350": 1, "350 to 400": 2, "over 400": 5}, "percent_of_heat_by_branch": {"1": 20, "2": 28, "3": 23, "4": 3, "5": 2, "6": 2, "7 to 60": 23}, "modes_that_carry_the_most_heat": [{"branch": 3, "at": "q = (1/5, 0, 0)", "equivalent_wavevectors": 2, "frequency_cm-1": 45, "speed_km_per_s": 6.5, "lifetime_ps": 14, "percent_of_heat": 5.5}, {"branch": 2, "at": "q = (0, 1/5, 0)", "equivalent_wavevectors": 2, "frequency_cm-1": 27, "speed_km_per_s": 3.5, "lifetime_ps": 21, "percent_of_heat": 2.9}, {"branch": 3, "at": "q = (0, 0, 1/7)", "equivalent_wavevectors": 2, "frequency_cm-1": 58, "speed_km_per_s": 6.1, "lifetime_ps": 6.0, "percent_of_heat": 2.8}, {"branch": 2, "at": "q = (0, 0, 1/7)", "equivalent_wavevectors": 2, "frequency_cm-1": 32, "speed_km_per_s": 3.5, "lifetime_ps": 17, "percent_of_heat": 2.6}, {"branch": 3, "at": "q = (0, 1/5, 1/7)", "equivalent_wavevectors": 4, "frequency_cm-1": 71, "speed_km_per_s": 5.6, "lifetime_ps": 3.8, "percent_of_heat": 2.3}, {"branch": 3, "at": "q = (0, 1/5, 0)", "equivalent_wavevectors": 2, "frequency_cm-1": 39, "speed_km_per_s": 5.1, "lifetime_ps": 8.0, "percent_of_heat": 2.2}, {"branch": 2, "at": "q = (1/5, 1/5, 0)", "equivalent_wavevectors": 4, "frequency_cm-1": 31, "speed_km_per_s": 3.1, "lifetime_ps": 11, "percent_of_heat": 1.9}, {"branch": 2, "at": "q = (1/5, 0, −1/7)", "equivalent_wavevectors": 2, "frequency_cm-1": 34, "speed_km_per_s": 3.5, "lifetime_ps": 12, "percent_of_heat": 1.7}], "heat_capacity_weighted_anharmonic_linewidth_percent_of_frequency": 5.3, "cubic_forces_at_classical_thermal_displacements_percent_of_harmonic": 22, "four_phonon_percent_of_heat_carrying_phonons_scattering": 14, "tunnelling_percent_of_conductivity": 31}, "structure": {"cell": {"a": 10.173, "b": 8.958, "c": 5.434, "beta": 105.26}, "sites": [["Ca", "4e", 0, 0.1956, 0.25], ["Zn", "4e", 0, 0.5916, 0.25], ["Ge", "8f", 0.2157, 0.0986, 0.7732], ["O", "8f", 0.1085, 0.4076, 0.1343], ["O", "8f", 0.1372, 0.2631, 0.6564], ["O", "8f", 0.1413, 0.0294, 0.0153]], "relaxed_in": "r²SCAN", "starting_structure": "a measured one from the Crystallography Open Database"}, "ground_state": {"method": "r²SCAN", "program": "dft", "energy_above_hull_meV_per_atom": 10, "magnetic_order": "none"}, "notes_on_the_results": {"notes": ["The direction of the lowest principal value lies along b.", "The conductivity would be 12% higher without four-phonon scattering, and unchanged in the relaxation-time approximation.", "Our own correction for the longest sound waves, which phono3py's mesh samples poorly, gives 11% of the conductivity.", "Tunnelling isn't calculated again for the mean values without four-phonon scattering, with one isotope of each element and in grains, but is held at 0.73 W/(m K).", "By the fitted force constants, the lowest optical mode at Γ is 91 cm⁻¹, moving the atoms mostly along c, with 62% of its kinetic energy on Ge and 37% on O (33% on O3); and the lowest mode of the waves that double the cell, at q = (1/2, 1/2, 0), is 62 cm⁻¹, with 49% of its kinetic energy on Ge, 22% on O, 19% on Zn and 11% on Ca.", "At 600 K its phonons are strongly damped. Heat then also shifts their frequencies, which is left out, and can change the value by a third or more.", "A separate calculation of its harmonic spectrum, by frozen waves, found no imaginary mode at its own wavevectors."]}, "run_times": {"this_property": ["Drawing of randomly displaced supercells: 2 s on 4 vCPUs (AMD EPYC).", "r²SCAN single point, 68 runs: from 8 s (80 atoms, 4 k-points) to 29 s (100 atoms, 2×2×2 k-mesh) on 16 vCPUs (AMD EPYC), summing to 18 min.", "r²SCAN single point, 6 runs: from 24 s (100 atoms, 2 k-points) to 35 s (60 atoms, 6 k-points) on 4 vCPUs (AMD EPYC), summing to 3.0 min.", "r²SCAN DFPT permittivity and Born charges with their ground state (20 atoms, 45 k-points, further k-points of its own for the field's response): 22 s on 16 vCPUs (AMD EPYC).", "phono3py and FourPhonon, phonon Boltzmann transport with three-phonon scattering and randomly sampled four-phonon processes, after a fit of force constants to given forces (20 atoms, 350 three-phonon q-points): 4.9 min on 16 vCPUs (Intel Xeon).", "Together these used 6.3 vCPU-hours."]}}